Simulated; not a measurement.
{"series": "The hop of an interstitial N in crystals with a gap, at the charge 0", "what_changes": "the host", "about": "These values are gathered from the members' own records, and the series may have further members that aren't given here. A pair of members is compared in the methods that have both. The methods disagree on it if two put it in opposite orders, each by more than any stated margin, and it's otherwise too close to tell if one is within that margin. Signs are counted likewise. A percentage is null where the mean size is within the margin. Agreement between methods doesn't show that they're right.", "quantities": [{"quantity": "the migration volume, in Å³", "methods_and_checks": ["Plane-wave PAW DFT, from supercells' stresses, with each method on its own lattice. This kind missed its check against measurements. The main methods missed five measured migration volumes, all small, by 93% of their mean size on average. Only one was in a host with a gap, germanium, where r²SCAN has the right sign but over twice the size. No saddle's anisotropy was checked. A migration volume can depend on the supercell's size, mostly in oxides and Ge. In r²SCAN a larger supercell changed 13 of 77 migration volumes by over 10% and 0.5 Å³, with a median of 19% among those. Ten of them were among the 32 in oxides, and two among the five in Ge."], "members": [{"member": "3C-SiC", "r²SCAN": -3.0, "HSE06": -3.2, "PBEsol": -3.3}, {"member": "4H-SiC", "r²SCAN": -0.9, "HSE06": -1.2, "PBEsol": -1.0}, {"member": "diamond", "r²SCAN": 0.1, "HSE06": 0.0, "PBEsol": 0.0}, {"member": "zinc-blende AlAs", "r²SCAN": -3.4, "HSE06": -3.6, "PBEsol": -3.8}, {"member": "zinc-blende GaAs", "r²SCAN": 1.5, "HSE06": 2.1, "PBEsol": 3.3}, {"member": "zinc-blende GaP", "r²SCAN": -0.8, "HSE06": -0.8, "PBEsol": -0.6}, {"member": "zinc-blende ZnSe", "r²SCAN": 0.4, "HSE06": 0.4, "PBEsol": 0.5}], "agreement": {"margin": 0.7, "all methods": {"on_each_member's_sign": {"agree": 4, "disagree": 0, "too_close_to_tell": 3}, "on_each_pair's_order": {"agree": 17, "disagree": 0, "too_close_to_tell": 4}}, "HSE06 against r²SCAN": {"on_each_member's_sign": {"agree": 5, "disagree": 0, "too_close_to_tell": 2}, "on_each_pair's_order": {"agree": 18, "disagree": 0, "too_close_to_tell": 3}, "mean_difference": -0.0286, "mean_absolute_difference_as_percent_of_the_mean_size": 13.9, "mean_absolute_difference_in_changes_between_members_as_percent_of_their_mean_size": 14.7}, "PBEsol against r²SCAN": {"on_each_member's_sign": {"agree": 4, "disagree": 0, "too_close_to_tell": 3}, "on_each_pair's_order": {"agree": 17, "disagree": 0, "too_close_to_tell": 4}, "mean_difference": 0.171, "mean_absolute_difference_as_percent_of_the_mean_size": 29.7, "mean_absolute_difference_in_changes_between_members_as_percent_of_their_mean_size": 34.7}}}]}